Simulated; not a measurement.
{"formula": "MgV2O6", "space_group": "C2/m", "property": "point defect", "of": {"defect": "interstitial O"}, "method": {"name": "r²SCAN supercell at one k-point, searched from several starting structures in PBEsol, corrected for its size, and set against HSE06's band edges", "program": "VASP 6.6.1, with our DFT code for the band edges and the permittivity, and pydefect 0.10.1 for the correction", "known_error": "This sort of defect wasn't checked systematically, but donors' levels deeper than 0.1 eV were 0.4 eV from measured ones on average, and anion vacancies' 0.6 eV; formation energies were 0.5 eV off for Schottky and Frenkel pairs, nearly all in halides, and a like calculation of neutral oxygen vacancies was 0.8 eV off."}, "notes": ["Charges from +4 to −2 were calculated, in a supercell of 72 atoms whose images lie 9.7 Å apart. There, at one mean-value k-point, away from Γ, VASP relaxed 23 defect structures with PBEsol, and then, with r²SCAN, the best at each charge that the defect held. A relaxation stops, often at its first step in the second functional, once it is predicted to gain under 4 meV more in the first or 8 meV in the second, and that gain is counted. One that runs out of steps may have up to 50 meV left. The size correction (after Kumagai and Oba) uses a static permittivity of 8.1 to 19.4 by axis.", "The remaining notes are on the crystal's structure and ground state.", "A real form can lie above another if it is made at high pressure or temperature. DFT can also misrank two forms, as r²SCAN puts rutile above anatase, and hcp Co above bcc.", "In our tests on thirteen oxides of pentavalent V, the gap in r²SCAN was from 13% narrower than the measured one to 30% wider, and more often wider."], "caution": "Some of these results are doubtful; see the notes after them.", "values": {"host_band_gap_eV": 4.16, "stable_charges": null, "transition_levels": [{"charges": "+3/+2", "above_valence_band_eV": null, "below_conduction_band_eV": null}, {"charges": "+2/+1", "above_valence_band_eV": null, "below_conduction_band_eV": null}, {"charges": "+1/0", "above_valence_band_eV": 1.49, "below_conduction_band_eV": 2.66}, {"charges": "0/-2", "above_valence_band_eV": 2.89, "below_conduction_band_eV": 1.26}], "formation_energy_with_fermi_level_at_valence_band_top_eV": {"+4": -0.57, "+3": -0.83, "+2": null, "+1": 1.2, "0": 2.69, "-1": 6.02, "-2": 8.47}, "formation_energy_with_fermi_level_in_mid_gap_eV": 2.69, "growth_for_these_energies": {"favours_the_defect": "most", "chemical_potentials_from_elements_at_0_K_eV": {"O": -1.1}, "in_equilibrium_with": ["O₂ gas at 1000 K and 1 bar"]}, "opposite_growth": {"chemical_potentials_from_elements_at_0_K_eV": {"O": -1.38}, "in_equilibrium_with": ["solid Mg₂V₂O₇ from the Materials Project", "solid V₆O₁₃ from the Materials Project"], "adds_to_formation_energy_eV": 0.28}, "unpaired_electrons": {"+3": 1, "+2": 0, "+1": 1, "0": 0, "-2": 0}, "capture_of_a_carrier": {"charge_before": -2, "captures": "hole", "zero_phonon_line_eV": 2.45, "relaxation_energy_eV": 1.07, "mean_phonon_energy_meV": 43, "huang_rhys_factor": 25.1, "classical_barrier_to_nonradiative_capture_eV": 0.44, "emission_peak_if_radiative_eV": 1.38, "emission_width_at_300_K_eV": 0.61}}, "structure": {"cell": {"a": 9.327, "b": 3.439, "c": 6.784, "beta": 111.58}, "sites": [["Mg", "2a", 0, 0, 0], ["V", "4i", 0.1952, 0, 0.6596], ["O", "4i", 0.0416, 0, 0.7267], ["O", "4i", 0.3085, 0, 0.4364], ["O", "4i", 0.3488, 0, 0.8853]], "relaxed_in": "r²SCAN", "starting_structure": "a measured one from the Crystallography Open Database"}, "ground_state": {"method": "r²SCAN", "program": "our DFT code", "energy_above_hull_meV_per_atom": 13, "magnetic_order": "none"}, "notes_on_the_results": {"notes": ["Aligned by the mean electrostatic potential, HSE06's valence-band top lies 0.66 eV below r²SCAN's, and its conduction-band bottom 0.54 eV above r²SCAN's, whose gap is 2.95 eV with the supercell's settings. Unless it is said below, a deep level stays put while those edges move, so its depth changes by that edge's shift.", "The level (0/−2) takes more than one electron at once (negative U), and there the charge −1 lies 0.44 eV higher.", "At a charge of −2, it has 2 V at 1.87 Å, 1 Mg at 1.96 Å and 1 O at 2.23 Å. At a charge of 0, it has 1 O at 1.47 Å. At a charge of +1, with one unpaired electron and 81% of the atoms' spin on two O, it has 1 O at 1.33 Å. At a charge of +3, with one unpaired electron and 80% of the atoms' spin on two O, it has 2 O at 1.33 to 1.39 Å, and one O atom has moved 1.0 Å towards it.", "At a charge of +2 it or the atoms near it can rearrange, but the best such structure that was found misses being stable by 0.20 eV where it comes nearest: it has 2 O at 1.38 to 1.60 Å, and one O atom has moved 0.7 Å towards it.", "From its element at 0 K, whatever else that would form, it costs 1.10 eV less.", "At a charge of −2 the defect can capture a hole from the valence-band top, which frees 2.45 eV. The atoms then move, by 4.6 amu^½ Å in mass-weighted distance, and give 1.07 eV to phonons, so the emission peaks at 1.38 eV. Of that relaxation, 0.22 eV is the correction for the cell's size, mostly for the ions' polarisation beyond it. The motion and its forces are only those within the cell. By the forces that set off that motion, the phonons' mean energy is 43 meV, and so the Huang–Rhys factor is 25. That makes the band 0.50 eV wide at half its height in the cold, and 0.61 eV at 300 K. The two states' parabolas cross 0.44 eV up, which is the classical barrier to capture without light. Any error in HSE06's gap passes into these energies. This capture is at the level (−1/−2), 2.45 eV above the valence-band top and 1.71 eV below the conduction-band bottom. That isn't among the levels above, since the state at a charge of −1 misses being stable by 0.44 eV where it comes nearest. In that state, with one unpaired electron and 79% of the atoms' spin on two O, it has 1 V at 1.82 Å, 1 Mg at 1.97 Å and 1 O at 2.00 Å, and one O atom has moved 0.7 Å away from it. Stiff modes rule the phonons' mean energy, so the Huang–Rhys factor is a lower bound. The hole is taken from its band's edge, though by this method it first traps itself in this crystal, by 0.46 eV, which would lower the zero-phonon line by as much. In our tests in GaN, this method's emission peaks were 0.15 to 0.9 eV too low.", "The closed shell at a charge of +2 came out unstable beside a stable open one, from whose structure it wasn't started. So a lower form or spin of it may have been missed, and its energy and levels aren't settled.", "These numbers aren't settled, and are only for information. The charges that came out stable are +3, +1, 0 and −2. With the Fermi level at the valence-band top, the formation energy came out at 0.39 eV at a charge of +2. Counted from the valence-band top, the runs put the level (+3/+1) at 1.01 eV.", "O₂ is taken as no richer than at 1000 K and 1 bar, and all else is at 0 K. With the Fermi level less than 0.28 eV above the valence-band top its energy is below zero, so it would form until it had pushed the Fermi level back.", "The size correction reaches 2.4 eV, so the energy at a charge of +4 is less sure. Each charge's spin was chosen in PBEsol, at a k-point that splits degenerate levels, so a higher one may be the true one. Only its likeliest places were calculated, so a lower one may have been missed. Only the nearest neighbours are listed, so longer bonds may be left out. In such a compound of V, HSE06's gap may be too wide as well as too narrow, and the levels' depths err with it. The edges' error also passes into the formation energies of charged states, and of those with a shallow or localised carrier.", "The remaining notes are on the crystal's structure and ground state.", "The crystal lies 13 meV per atom above another structure of this formula, one built by analogy with a form of NiV₂O₆, in space group C2/c."]}, "run_times": {"this_property": ["Our DFT code, r²SCAN single point (9 atoms, 108 k-points): 7 s on 4 vCPUs (AMD EPYC).", "Our DFT code, HSE06 single point with band energies (9 atoms, 108 k-points, bands at 6 k-points): 45 s on 16 vCPUs (AMD EPYC).", "Our DFT code, r²SCAN single point with band energies (9 atoms, 240 k-points, bands at 4 k-points): 8 s on 4 vCPUs (AMD EPYC).", "Our DFT code, r²SCAN DFPT Γ-point phonons, permittivity and Born charges with their ground state (9 atoms, 108 k-points, 108-point k-mesh for the density and further k-points of its own for the field's response): 13 s on 16 vCPUs (AMD EPYC).", "pydefect, finite-size charge corrections, 35 runs: 2 to 6 s each on 4 vCPUs (Intel Xeon), summing to 83 s.", "Its runs, timed or not, include those on the perfect crystal, and any on an element, but not those behind its hull of competing phases."]}}